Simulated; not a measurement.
{"what": "the Al 2p, Ti 2p and O 1s XPS lines at a defect", "defect": "H in place of O", "place": "1.8 Å from the electrode's outer plane at interface 1", "stack": "amorphous Al₂O₃ between TiN(001) electrodes with 5.2 more O per nm²", "series": ["XPS lines: Impurities in place of O at interface 1, in a stack of amorphous Al₂O₃ between TiN(001) electrodes with 5.2 more O per nm², by the element", "XPS lines: H in place of O at the interface, for amorphous Al₂O₃ between electrodes, by the electrode"], "model": "The clean cell has 312 atoms and an area of 116 Å², with sides of 10.8 and 10.8 Å. It repeats the electrode and the oxide with no vacuum, so it's a shorted capacitor with two interfaces, whose outer planes of metal are 18.9 Å apart. The electrode is 5 atomic planes of rock-salt TiN(001). It has r²SCAN's lattice. The oxide has 6 O atoms beyond its formula for each interface. So thin a glass lies partly in layers along the electrodes. The learned potential PET-MAD melted the oxide and cooled it over 19 ps to its bulk's density, with springs that kept the electrode whole and the layers from mixing. r²SCAN took the lowest of 3 such stacks, tried 14 local disturbances on it (none of the last round lowered it by over 0.06 eV), and relaxed its atoms and period. It is one model, and a real interface has many structures. A barrier comes from a straight line through the oxide's inner potentials, extended towards the metal, though in a glass they can bend. ", "method": "XPS binding energies by ΔSCF in VASP 6.6.1, with plane waves to 420 eV and PAW potentials, in the meta-GGA r²SCAN, the meta-GGA LAK and the GGA PBEsol, each self-consistent. A binding energy is the total energy with one core electron taken from one atom, less the ground state's, with the atoms held. The valence electrons relax about the hole. The hole is spherical and has no spin, and the other core electrons are frozen, so there are no multiplets, spin–orbit splittings, satellites or widths. The structures were relaxed beforehand in our DFT code's r²SCAN. The runs have the one k-point (¼, ¼, 0), 0.2 eV of Gaussian smearing and no spin. The electron goes to the Fermi level, so the cell stays neutral. The hole's periodic images are removed by this study's own model of a Gaussian charge between grounded plates, with the oxide's calculated optical permittivity. The metal's electrons screen the hole, partly on its own atom, whose gain is counted in the bands within about 1 eV of the Fermi level. Holes are made only in the metal and within about 5.5 Å of it, since in so small a cell a further one and its images can pull the oxide's conduction band down to the Fermi level. The defect has the lowest form that a search found near its site, from starts that were built by rule or proposed by learned potentials. It's named as it was built, and its bonds show what it became. Only a few of the added and near atoms have a hole. Most near ones were picked for a bond to an added atom or for the largest change of their potential in our DFT code, so they aren't typical. The Fermi level sets its charge. Its own images are removed by that model too, with the static permittivity and a charge that is fitted to the far atoms' levels. The PAW files are Al_GW, H, N, O and Ti_sv. Where mixing didn't settle, a run went on by direct minimisation, and any error from FEXCP is that first try's.", "known_errors": "Against measurements, this study's HSE06 values (r²SCAN's at metals) were off on average by 0.32 eV (28.4%) in 55 shifts of atoms at interfaces or defects (with the right sign in 50 of the 51 of 0.3 eV or more), 0.33 eV (12.1%) in 16 shifts between layers (with the right sign in 16 of the 16 of 0.3 eV or more) and 0.42 eV (42% of a typical shift of 1 eV) in 38 lines counted from another element's or from a metal's Fermi level. Our marks are 25% with nine right signs in ten for each of the first two groups, and 0.5 eV for the third. By those, the first misses. Without GeO₂'s values, whose miss led us to change Ge's PAW file, the first group was 0.29 eV (26.6%) off, and the first misses. 49 more measured values have no calculated one. A measured peak's assignment to a bonding is itself often inferred, and some were measured on another shell, as Ga's and Ge's 3d. Of the shifts in the first two groups, O's 12 were 0.50 eV (32.1%) off. As a test of the frozen core, HSE06's shifts between gas molecules were set against all-electron ΔSCF in PySCF: Al 2p was, on average over 2 shifts, 0.15 eV (12%) off; Ti 2p was, in one shift, 0.29 eV (7%) too large; O 1s was, on average over 15 shifts, 0.02 eV (1%) off. The oxide's binding energies include this model's interface dipole, and are probably too high: against 18 measurements, such stacks' barriers for electrons in our DFT code's HSE06 were 0.8 eV off on average (25%) with oxidised interfaces and 1.3 eV (42%) with stoichiometric ones, mostly too low. In r²SCAN, in two stacks on Ru, a 4 × 4 mesh of k-points lowered the metal's line by 0.12 to 0.13 eV, which can be most of a metal atom's shift, and six of the oxide's by up to 0.06 eV (6% of a shift of 1 eV). In four stacks, twice the area moved eight of the oxide's lines by −0.07 to +0.12 eV. It raised most those whose hole draws part of an electron into the oxide, as happens where the barrier is low. ", "conventions": "A shift is positive where the binding energy is higher, and counts from a layer's mean line in the clean stack: Al 2p and O 1s from that of the amorphous Al₂O₃ and Ti 2p from that of the electrode. A mean line is that of the layer's regular inner atoms, with their mean initial state and the mean screening of up to three of them. In the oxide they are those 3 to 5.5 Å from the metal, which screens them more than it would a thick film, and so unevenly that this zero is uncertain by a few tenths of an eV. A shift's initial-state part is that of the core's Kohn–Sham level in the ground state, and its final-state part is the rest, which comes from how the hole is screened. Each binding energy is calculated as a difference from the same line in a gas, and put on an absolute scale by the measured Al 2p at 79.33 eV in Al(C₅H₇O₂)₃ (as given in Schaaf, Lawrence Berkeley Laboratory preprint LBL-4176, 1975, on an old scale that is probably about 0.2 eV low), Ti 2p₃/₂ at 465.4 eV in TiCl₄ (as given in Kahk, Faraday Discuss., 236, 364, 2022) and O 1s at 539.9 eV in H₂O (as given in Huang, J. Chem. Theory Comput., 20, 7990, 2024). A shift uses no measured value. Bader charges are our DFT code's, in r²SCAN, without the hole. Atoms keep their numbers in the clean stack. A depth counts from the plane that divides two layers, which an interface's own atoms can lie on either side of. Added atoms follow the last. A change is an atom's binding energy with the defect, less its own in the clean stack. Places in Å count from the defect's centre, with z across the layers.", "mean_lines_of_the_clean_stack": [{"line": "Ti 2p", "layer": "electrode", "inner_atoms": 13, "of_which_a_hole_counts_in_the_mean": 1, "shift_eV": "the zero", "Ti 2p₃/₂ binding energy from the Fermi level, eV": {"r²SCAN": 455.04, "LAK": 454.91, "PBEsol": 455.49}, "standard_deviation_of_their_initial_state_shifts_in_PBEsol_eV": 0.03}, {"line": "Al 2p", "layer": "amorphous Al₂O₃", "inner_atoms": 20, "of_which_a_hole_counts_in_the_mean": 3, "shift_eV": "the zero", "Al 2p binding energy from the Fermi level, eV": {"r²SCAN": 74.41, "LAK": 74.45, "PBEsol": 74.41}, "standard_deviation_of_their_initial_state_shifts_in_PBEsol_eV": 0.33, "part of the line that is screening by the other layers, in the continuum model, eV": -0.52}, {"line": "O 1s", "layer": "amorphous Al₂O₃", "inner_atoms": 29, "of_which_a_hole_counts_in_the_mean": 3, "shift_eV": "the zero", "O 1s binding energy from the Fermi level, eV": {"r²SCAN": 530.75, "LAK": 530.79, "PBEsol": 530.82}, "standard_deviation_of_their_initial_state_shifts_in_PBEsol_eV": 0.58, "part of the line that is screening by the other layers, in the continuum model, eV": -0.48}], "the_same_atoms_in_the_clean_stack": [{"atom": "Al277", "place": "2.9 Å into the amorphous Al₂O₃ from the electrode's outer plane at interface 1", "bonds_angstrom": {"O306": 1.745, "O207": 1.78, "O302": 1.789, "O229": 1.836}, "bader_charge": 2.58, "Al 2p shift, eV": {"r²SCAN": -0.17, "LAK": -0.19, "PBEsol": -0.15}, "parts_of_PBEsol's_shift_eV": {"initial_state": -0.03, "final_state": -0.12}, "Al 2p binding energy from the Fermi level, eV": {"r²SCAN": 74.24, "LAK": 74.26, "PBEsol": 74.26}, "its_gain_of_electrons_with_the_hole_in_r²SCAN": 0.0}, {"atom": "Ti117", "place": "in the electrode's outer plane at interface 1", "bonds_angstrom": {"O302": 1.913, "N106": 2.075, "N112": 2.109, "N113": 2.137, "N107": 2.171, "N83": 2.178}, "bader_charge": 2.04, "Ti 2p shift, eV": {"r²SCAN": 0.88, "LAK": 0.93, "PBEsol": 0.73}, "parts_of_PBEsol's_shift_eV": {"initial_state": 0.6, "final_state": 0.13}, "Ti 2p₃/₂ binding energy from the Fermi level, eV": {"r²SCAN": 455.92, "LAK": 455.85, "PBEsol": 456.21}}, {"atom": "O207", "place": "3.8 Å into the amorphous Al₂O₃ from the electrode's outer plane at interface 1", "bonds_angstrom": {"Al277": 1.78, "Al264": 1.781, "Al212": 1.933}, "bond_angles_degrees": [105, 113, 133], "bader_charge": -1.73, "O 1s shift, eV": {"r²SCAN": 0.27, "LAK": 0.25, "PBEsol": 0.27}, "parts_of_PBEsol's_shift_eV": {"initial_state": 0.25, "final_state": 0.02}, "O 1s binding energy from the Fermi level, eV": {"r²SCAN": 531.02, "LAK": 531.03, "PBEsol": 531.1}, "its_gain_of_electrons_with_the_hole_in_r²SCAN": 0.0}], "with_the_defect": [{"place": "1.8 Å into the amorphous Al₂O₃ from the electrode's outer plane at interface 1", "new_bonds_angstrom": {"Ti117–H313": 1.98, "Al277–H313": 1.68}, "atoms_with_a_hole": [{"atom": "Al277", "which": "bonded to the added H", "place": "2.8 Å into the amorphous Al₂O₃ from the electrode's outer plane at interface 1", "bonds_angstrom": {"H313": 1.681, "O306": 1.738, "O207": 1.774, "O229": 1.797}, "bader_charge": 2.54, "Al 2p shift, eV": {"r²SCAN": -0.1, "LAK": -0.11, "PBEsol": -0.1}, "parts_of_PBEsol's_shift_eV": {"initial_state": 0.18, "final_state": -0.28}, "Al 2p binding energy from the Fermi level, eV": {"r²SCAN": 74.31, "LAK": 74.34, "PBEsol": 74.31}, "its_gain_of_electrons_with_the_hole_in_r²SCAN": 0.01, "change_eV": {"r²SCAN": 0.08, "LAK": 0.08, "PBEsol": 0.05}, "parts_of_PBEsol's_change_eV": {"initial_state": 0.2, "final_state": -0.15}}, {"atom": "Ti117", "which": "bonded to the added H", "place": "in the electrode's outer plane at interface 1", "bonds_angstrom": {"H313": 1.979, "N83": 2.016, "N106": 2.061, "N112": 2.083, "N113": 2.15, "N107": 2.165}, "bader_charge": 1.92, "Ti 2p shift, eV": {"r²SCAN": 0.4, "LAK": 0.43, "PBEsol": 0.29}, "parts_of_PBEsol's_shift_eV": {"initial_state": 0.28, "final_state": 0.01}, "Ti 2p₃/₂ binding energy from the Fermi level, eV": {"r²SCAN": 455.44, "LAK": 455.35, "PBEsol": 455.77}, "change_eV": {"r²SCAN": -0.48, "LAK": -0.5, "PBEsol": -0.44}, "parts_of_PBEsol's_change_eV": {"initial_state": -0.32, "final_state": -0.12}}, {"atom": "O207", "which": "2.7 Å from the defect's centre", "place": "3.8 Å into the amorphous Al₂O₃ from the electrode's outer plane at interface 1", "bonds_angstrom": {"Al277": 1.774, "Al264": 1.787, "Al212": 1.924}, "bond_angles_degrees": [104, 114, 138], "bader_charge": -1.73, "O 1s shift, eV": {"r²SCAN": 0.39, "LAK": 0.38, "PBEsol": 0.37}, "parts_of_PBEsol's_shift_eV": {"initial_state": 0.39, "final_state": -0.02}, "O 1s binding energy from the Fermi level, eV": {"r²SCAN": 531.15, "LAK": 531.17, "PBEsol": 531.19}, "its_gain_of_electrons_with_the_hole_in_r²SCAN": 0.0, "change_eV": {"r²SCAN": 0.12, "LAK": 0.14, "PBEsol": 0.1}, "parts_of_PBEsol's_change_eV": {"initial_state": 0.14, "final_state": -0.04}}], "near_atoms_angstrom": {"H313": [0.0, 0.0, 0.0], "Al277": [1.14, -0.72, 1.01], "Ti117": [-0.01, 0.06, -1.98], "Al175": [-2.47, -0.46, 0.36], "O207": [0.1, -1.8, 1.95], "O233": [-1.75, -2.11, 0.02], "N106": [1.99, 0.52, -1.9], "N112": [0.36, -1.99, -1.96], "O306": [1.99, 0.42, 2.01], "N113": [-2.12, -0.34, -1.93], "O229": [2.46, -1.56, 0.13], "N107": [-0.5, 2.16, -1.93], "O202": [1.15, 2.72, 0.26], "O272": [-2.67, 1.36, 0.08], "Ti109": [1.48, 2.61, -1.45], "Ti116": [2.47, -1.61, -1.79], "Ti124": [-1.7, -2.46, -1.8]}, "PBEsol's initial-state changes of the near atoms' lines, with no hole, eV": {"Al277 2p": 0.2, "Ti117 2p": -0.32, "Al175 2p": -0.04, "O207 1s": 0.14, "O233 1s": 0.1, "N106 1s": 0.04, "N112 1s": 0.1, "O306 1s": 0.08, "N113 1s": 0.12, "O229 1s": -0.03, "N107 1s": 0.1, "O202 1s": 0.04, "O272 1s": 0.15, "Ti109 2p": 0.05, "Ti116 2p": -0.02, "Ti124 2p": 0.12}}], "agreement_of_the_functionals_on_the_changes": {"margin": 0.1, "all methods": {"on_each_atom's_sign": {"agree": 1, "disagree": 0, "too_close_to_tell": 2}, "on_each_pair's_order": {"agree": 2, "disagree": 0, "too_close_to_tell": 1}}, "LAK against r²SCAN": {"on_each_atom's_sign": {"agree": 2, "disagree": 0, "too_close_to_tell": 1}, "on_each_pair's_order": {"agree": 2, "disagree": 0, "too_close_to_tell": 1}, "mean_difference": 0.0, "mean_absolute_difference_as_percent_of_the_mean_size": 5.9, "mean_absolute_difference_in_changes_between_atoms_as_percent_of_their_mean_size": 6.7}, "PBEsol against r²SCAN": {"on_each_atom's_sign": {"agree": 1, "disagree": 0, "too_close_to_tell": 2}, "on_each_pair's_order": {"agree": 2, "disagree": 0, "too_close_to_tell": 1}, "mean_difference": -0.00333, "mean_absolute_difference_as_percent_of_the_mean_size": 13.2, "mean_absolute_difference_in_changes_between_atoms_as_percent_of_their_mean_size": 11.7}}, "median minutes for one hole on 32 CPUs, with each functional starting from the last one's orbitals": {"PBEsol": 8.0, "r²SCAN": 5.9, "LAK": 4.0}, "run_times": ["single points of the ground state in VASP, in PBEsol, then r²SCAN, then LAK, 2 runs (312 atoms): 1,197 to 1,322 s each on 32 vCPUs (AMD EPYC).", "single points with a core hole in VASP, in PBEsol, then r²SCAN, then LAK, 13 runs (312 atoms): 809 to 1,557 s each on 32 vCPUs (AMD EPYC, Intel Xeon)."]}